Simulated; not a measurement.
{"formula": "NbAuZnAl", "space_group": "Pmmm", "property": "Bader charges", "method": {"name": "r²SCAN, with Bader's analysis of the density", "program": "our DFT code", "known_error": "In our tests on over 100 crystals, our DFT code's and VASP's mean charges of an element differed by 0.01 e in the median, and by about 0.3 e at most, in perchlorates, where our DFT code's match a calculation with all the electrons."}, "notes": ["A Bader charge is not an oxidation state: in a salt it's usually smaller, and in an alloy it also counts how the atoms share the space.", "Our own script averages the atoms' charges, and gives any maximum of the density on a bond between two like atoms of a non-metal or metalloid to those atoms.", "Electrons between the atoms, as in an electride, count as an atom's unless the density has a maximum there.", "The values leave out spin–orbit coupling."], "structure": {"cell": {"a": 3.795, "b": 4.071, "c": 4.132}, "sites": [["Nb", "1a", 0, 0, 0], ["Au", "1g", 0, 0.5, 0.5], ["Zn", "1d", 0.5, 0, 0.5], ["Al", "1f", 0.5, 0.5, 0]], "relaxed_in": "r²SCAN", "starting_structure": "a calculated one from the Alexandria database"}, "values": {"mean_charges_e": {"Nb": 0.67, "Au": -1.55, "Zn": -0.04, "Al": 0.92}, "mean_basin_volumes_Å3": {"Nb": 16.3, "Au": 23.1, "Zn": 13.6, "Al": 10.8}}, "ground_state": {"method": "r²SCAN", "program": "our DFT code", "energy_above_hull_meV_per_atom": 58, "magnetic_order": "none"}, "run_times": {"this_property": ["Our DFT code, r²SCAN single point with Bader charges (4 atoms, 3,072 k-points): 28 s on 4 vCPUs (AMD EPYC)."]}}